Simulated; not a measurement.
{"formula": "CdMn2I6", "space_group": "C2/m", "property": "effective masses", "method": {"name": "r²SCAN+U+rVV10 without spin–orbit coupling or phonons, as the bare bands' conductivity masses, averaged over each edge's carriers at 300 K", "program": "The DFT code and BoltzTraP2 26.3.1", "known_error": "We have no test on magnets, whose masses depend strongly on the functional and the U."}, "notes": ["The layers lie in the ab plane.", "A carrier's mass is the harmonic mean over directions.", "The distance to the next band is the least at one k-point, among the states within 0.1 eV of the edge.", "The masses are averaged over magnetic domains.", "Spin–orbit coupling on its heavy atoms can change the masses markedly.", "The moments are held in their order, which a real crystal may have lost at 300 K. Another order, even of nearly the same energy, can halve or double a heavy mass.", "These masses can depend strongly on the U, and with the same U two codes differed by a quarter in one of our tests. Real carriers in such a crystal may hop as small polarons, which are left out.", "The remaining notes are on the crystal's structure and ground state.", "In our tests on five chlorides and bromides, the gap in r²SCAN with a U was up to 1.5 eV too narrow.", "With spin–orbit coupling a gap in r²SCAN+U+rVV10 is usually too narrow, so it needn't be nearer the real one than the gap without.", "r²SCAN+U+rVV10 can choose the wrong magnetic order, or give one to a crystal that really has none."], "caution": "The crystal's structure or ground state is in some doubt; see the notes after the results.", "values": {"electron_mass_mₑ": 1.8, "electron_masses_by_direction_mₑ": {"at 3° from c": 1.2, "along b": 1.6, "at 3° from the normal to the bc plane": 6.3}, "electron_mass_within_layers_mₑ": 2.4, "electron_density_of_states_mass_mₑ": 3.5, "effective_density_of_conduction_states_at_300_K_per_cm3": 1.6e+20, "distance_to_the_next_conduction_band_of_its_spin_eV": 0.07, "hole_mass_mₑ": 2.1, "hole_masses_by_direction_mₑ": {"along b": 0.83, "at 12° from the normal to the ab plane": 6.3, "at 12° from a": 13}, "hole_mass_within_layers_mₑ": 1.6, "hole_density_of_states_mass_mₑ": 5.3, "effective_density_of_valence_states_at_300_K_per_cm3": 3e+20, "distance_to_the_next_valence_band_of_its_spin_eV": 0.0}, "structure": {"cell": {"a": 14.203, "b": 4.357, "c": 11.461, "beta": 97.71}, "sites": [["Cd", "2a", 0, 0, 0], ["Mn", "4i", 0.288, 0, 0.2696], ["I", "4i", 0.096, 0, 0.2387], ["I", "4i", 0.1483, 0, 0.5994], ["I", "4i", 0.3652, 0, 0.0616]], "relaxed_in": "r²SCAN+U+rVV10 (U = 1.7 eV on Mn)", "starting_structure": "a calculated one from the Alexandria database"}, "ground_state": {"method": "r²SCAN+U+rVV10", "program": "dft", "energy_above_hull_meV_per_atom": 81, "magnetic_order": "antiferromagnetic"}, "notes_on_the_results": {"notes": ["The magnetic cell is twice as large as the crystal's primitive cell. That folds the bands, so the next band can be the same one, brought from another wavevector.", "The remaining notes are on the crystal's structure and ground state.", "The ground state's band edges weren't searched for again with spin–orbit coupling, so its gap with that may be too wide."]}, "run_times": {"this_property": ["r²SCAN+U+rVV10 single point with band energies, 7 runs (18 atoms, 72 k-points, spin-polarised): from 33 s (bands at 2 k-points) to 6.7 min (bands at 320 k-points) on 16 vCPUs (Intel Xeon), summing to 21 min.", "BoltzTraP2, band interpolation and Boltzmann transport (18 atoms, 20 bands, 567 irreducible k-points): 27 s on 4 vCPUs (AMD EPYC).", "Together these used 5.7 vCPU-hours."]}}